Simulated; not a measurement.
{"formula": "SrCaMgSi2O7", "space_group": "P2_1", "property": "Pockels effect", "method": {"name": "r²SCAN perturbation theory for χ⁽²⁾, the Raman tensors, the Born charges and the vibrations at Γ, in a clamped cell at 0 K and at low optical frequency", "program": "The DFT code, with our own scripts for combining those by Veithen, Gonze and Ghosez's formula", "known_error": "In our tests on ten bulk crystals with gaps over 1.5 eV in r²SCAN, a main entry was typically 16% from the measured one and 0.6 to 1.3 times it, but three or four times off against films of AlN and GaN, and other entries were rougher."}, "notes": ["r is in Voigt's notation, with x along a, y along b and z normal to both. Symmetry gives the entries that aren't listed, and all change sign in the inverted crystal.", "Each largest value is over all polarisations of the light and directions of the field. The field's sense, which isn't given, is the one that makes r positive, and its parts' signs follow that.", "A field E changes the refractive index n by −n³rE/2.", "The electrons' and the ions' parts are given for the six largest entries only.", "The remaining notes are on the crystal's structure and ground state.", "The gap in r²SCAN is typically 20 to 30% too narrow, by our tests."], "values": {"largest_r_pm_per_V": 1.0, "largest_n3r_pm_per_V": 4.46, "largest_n3r_over_the_permittivity_along_the_field_pm_per_V": 0.45, "of_the_largest_r": {"light_polarised": "along b", "field": "along b", "electrons_part_pm_per_V": 0.05, "ions_part_pm_per_V": 0.95, "clamped_permittivity_along_the_field": 10.0, "vibrations_that_give_most": [{"frequency_cm-1": 127, "part_pm_per_V": 0.86, "kinetic_energy": "49% on O and 31% on Ca"}, {"frequency_cm-1": 87, "part_pm_per_V": 0.27, "kinetic_energy": "54% on Sr and 33% on Ca"}]}, "r_pm_per_V": {"r22": -1.0, "r43": -0.49, "r32": -0.43, "r12": -0.33, "r63": 0.25, "r41": 0.05, "r61": -0.04, "r52": 0.02}, "electrons_parts_pm_per_V": {"r22": -0.05, "r43": -0.08, "r32": -0.08, "r12": 0.04, "r63": -0.02, "r41": -0.02}, "ions_parts_pm_per_V": {"r22": -0.95, "r43": -0.41, "r32": -0.35, "r12": -0.37, "r63": 0.27, "r41": 0.07}, "refractive_indices_for_light_polarised": {"along b": 1.647, "along c": 1.65, "at θ = 89° from z and φ = 0° from x": 1.66}}, "structure": {"cell": {"a": 5.075, "b": 7.948, "c": 7.895, "beta": 91.08}, "sites": [["Sr", "2a", 0.0132, 0, 0.0874], ["Ca", "2a", -0.005, 0.6573, 0.4153], ["Mg", "2a", 0.4963, 0.8335, 0.7464], ["Si", "2a", 0.4296, 0.4766, 0.6015], ["Si", "2a", 0.4448, 0.1958, 0.8803], ["O", "2a", 0.2395, 0.696, 0.1216], ["O", "2a", 0.255, 0.9834, 0.3997], ["O", "2a", 0.2777, 0.4168, 0.429], ["O", "2a", 0.2941, 0.0247, 0.8207], ["O", "2a", 0.2835, 0.6486, 0.6606], ["O", "2a", 0.3112, 0.2546, 0.056], ["O", "2a", 0.3258, 0.3344, 0.7402]], "relaxed_in": "r²SCAN", "starting_structure": "a calculated one from the Materials Project"}, "ground_state": {"method": "r²SCAN", "program": "dft", "energy_above_hull_meV_per_atom": 11, "magnetic_order": "none"}, "notes_on_the_results": {"notes": ["The electrons' response keeps r²SCAN's own gap, which is about 5.3 eV on its k-mesh, though a mesh can miss the band edges. The cell is clamped, as above its acoustic resonances, so the part that a piezoelectric strain adds is left out.", "The product n³r is largest for about the same light and field as r.", "The ratio of n³r to the clamped permittivity along the field is largest for about the same light and field as r."]}, "run_times": {"this_property": ["r²SCAN DFPT Raman tensors and χ⁽²⁾ with their ground state (24 atoms, 12 k-points, 36-point k-mesh for the density and further k-points of its own for the field's response): 2.2 min on 16 vCPUs (Intel Xeon).", "r²SCAN DFPT Γ-point phonons, permittivity and Born charges with their ground state (24 atoms, 36 k-points, further k-points of its own for the field's response): 57 s on 16 vCPUs (AMD EPYC).", "Together these used 50 vCPU-minutes."]}}